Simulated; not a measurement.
{"formula": "MoSi2O6", "space_group": "C2/c", "property": "infrared spectrum", "method": {"name": "r²SCAN+U (U = 2.7 eV on Mo), from the harmonic vibrations at Γ and the Born charges, with those charges from Berry phases, and with the electronic permittivity in HSE06", "program": "dft", "known_error": "In our tests of r²SCAN on 200 measured infrared and Raman lines of 41 crystals, half of the frequencies were within 1.6% and nine in ten within 7%, soft ones worst, but no intensity was compared with a measurement; none of those tests was on a magnet."}, "notes": ["In our tests HSE06's electronic permittivity was 5% below the measured one in MnO, and 7 to 25% below PBEsol+U's in four oxides.", "By symmetry, the optical modes are 13Ag + 14Bg, seen in Raman spectra alone; and 12Au + 12Bu, seen in infrared spectra alone.", "Only a few kinds of bond are examined in naming a mode's motion, so it may also stretch others.", "The lines are at their harmonic, transverse frequencies, and a negative one is imaginary. Stability away from Γ wasn't calculated. Intensities are areas, averaged over directions and for a mole of the formula as it's written. A relative one has the largest as 100, and is null where symmetry forbids the line. Brackets give the direction of the field that is absorbed. Only the main shares of the kinetic energy are given.", "The remaining notes are on the crystal's structure and ground state.", "The gap in r²SCAN+U may be too narrow, but a U on Mo or W can also open a gap in a crystal that is really a metal.", "r²SCAN+U can choose the wrong magnetic order, or give one to a crystal that really has none."], "caution": "Some of these results are doubtful; see the notes after them.", "structure": {"cell": {"a": 9.721, "b": 9.066, "c": 5.367, "beta": 110.74}, "sites": [["Mo", "4e", 0, 0.107, 0.25], ["Si", "8f", 0.1939, 0.4188, 0.2473], ["O", "8f", 0.1233, 0.0643, 0.6337], ["O", "8f", 0.1399, 0.2508, 0.2092], ["O", "8f", 0.1386, 0.498, 0.4642]], "relaxed_in": "r²SCAN+U (U = 2.7 eV on Mo)", "starting_structure": "a calculated one from the Alexandria database"}, "values": {"infrared_active_lines": 24, "strongest_line_cm-1": null, "as_calculated_for_the_unstable_structure": {"strongest_line_cm-1": 796, "its_intensity_km_per_mol": 1857, "total_intensity_km_per_mol": 9786, "highest_polar_longitudinal_frequency_cm-1": 1213, "lines": [{"frequency_cm-1": -104, "symmetry": "Bg", "relative_intensity": null, "raman_active": true, "kinetic_energy": "O 45%, Mo 44%"}, {"frequency_cm-1": 105, "symmetry": "Bu (⊥ b)", "relative_intensity": 1, "raman_active": false, "kinetic_energy": "O 95%"}, {"frequency_cm-1": 120, "symmetry": "Ag", "relative_intensity": null, "raman_active": true, "kinetic_energy": "O 85%"}, {"frequency_cm-1": 127, "symmetry": "Bg", "relative_intensity": null, "raman_active": true, "kinetic_energy": "O 66%, Si 30%"}, {"frequency_cm-1": 132, "symmetry": "Bu (⊥ b)", "relative_intensity": 9, "raman_active": false, "kinetic_energy": "Mo 46%, O 37%, Si 17%"}, {"frequency_cm-1": 168, "symmetry": "Ag", "relative_intensity": null, "raman_active": true, "kinetic_energy": "O 69%, Si 30%"}, {"frequency_cm-1": 178, "symmetry": "Bg", "relative_intensity": null, "raman_active": true, "kinetic_energy": "Mo 54%, O 43%"}, {"frequency_cm-1": 184, "symmetry": "Au (∥ b)", "relative_intensity": 1, "raman_active": false, "kinetic_energy": "O 70%, Mo 18%"}, {"frequency_cm-1": 188, "symmetry": "Ag", "relative_intensity": null, "raman_active": true, "kinetic_energy": "Mo 68%, O 16%, Si 16%"}, {"frequency_cm-1": 224, "symmetry": "Ag", "relative_intensity": null, "raman_active": true, "kinetic_energy": "O 69%, Si 26%"}, {"frequency_cm-1": 225, "symmetry": "Bg", "relative_intensity": null, "raman_active": true, "kinetic_energy": "Mo 55%, O 41%"}, {"frequency_cm-1": 229, "symmetry": "Bu (⊥ b)", "relative_intensity": 1, "raman_active": false, "kinetic_energy": "O 73%, Mo 16%"}, {"frequency_cm-1": 246, "symmetry": "Au (∥ b)", "relative_intensity": 0, "raman_active": false, "kinetic_energy": "O 81%"}, {"frequency_cm-1": 256, "symmetry": "Bu (⊥ b)", "relative_intensity": 19, "raman_active": false, "kinetic_energy": "O 78%, Mo 17%"}, {"frequency_cm-1": 263, "symmetry": "Bg", "relative_intensity": null, "raman_active": true, "kinetic_energy": "O 89%"}, {"frequency_cm-1": 281, "symmetry": "Au (∥ b)", "relative_intensity": 0, "raman_active": false, "kinetic_energy": "O 87%"}, {"frequency_cm-1": 314, "symmetry": "Bg", "relative_intensity": null, "raman_active": true, "kinetic_energy": "O 88%"}, {"frequency_cm-1": 319, "symmetry": "Ag", "relative_intensity": null, "raman_active": true, "kinetic_energy": "O 89%"}, {"frequency_cm-1": 355, "symmetry": "Bg", "relative_intensity": null, "raman_active": true, "kinetic_energy": "O 80%"}, {"frequency_cm-1": 358, "symmetry": "Bu (⊥ b)", "relative_intensity": 7, "raman_active": false, "kinetic_energy": "O 76%, Si 16%"}, {"frequency_cm-1": 362, "symmetry": "Bu (⊥ b)", "relative_intensity": 6, "raman_active": false, "kinetic_energy": "O 72%, Si 16%"}, {"frequency_cm-1": 376, "symmetry": "Ag", "relative_intensity": null, "raman_active": true, "kinetic_energy": "O 84%"}, {"frequency_cm-1": 381, "symmetry": "Au (∥ b)", "relative_intensity": 9, "raman_active": false, "kinetic_energy": "O 83%"}, {"frequency_cm-1": 387, "symmetry": "Au (∥ b)", "relative_intensity": 16, "raman_active": false, "kinetic_energy": "O 76%, Mo 16%"}, {"frequency_cm-1": 392, "symmetry": "Ag", "relative_intensity": null, "raman_active": true, "kinetic_energy": "O 75%, Si 23%"}, {"frequency_cm-1": 443, "symmetry": "Bg", "relative_intensity": null, "raman_active": true, "kinetic_energy": "Si 47%, O 42%"}, {"frequency_cm-1": 447, "symmetry": "Bu (⊥ b)", "relative_intensity": 53, "raman_active": false, "kinetic_energy": "O 67%, Si 26%"}, {"frequency_cm-1": 447, "symmetry": "Au (∥ b)", "relative_intensity": 6, "raman_active": false, "kinetic_energy": "O 64%, Si 32%"}, {"frequency_cm-1": 503, "symmetry": "Au (∥ b)", "relative_intensity": 0, "raman_active": false, "kinetic_energy": "O 59%, Si 32%"}, {"frequency_cm-1": 507, "symmetry": "Ag", "relative_intensity": null, "raman_active": true, "kinetic_energy": "O 78%, Si 18%"}, {"frequency_cm-1": 517, "symmetry": "Bg", "relative_intensity": null, "raman_active": true, "kinetic_energy": "O 94%"}, {"frequency_cm-1": 564, "symmetry": "Bg", "relative_intensity": null, "raman_active": true, "kinetic_energy": "O 63%, Si 30%"}, {"frequency_cm-1": 584, "symmetry": "Bu (⊥ b)", "relative_intensity": 17, "raman_active": false, "kinetic_energy": "O 65%, Si 24%"}, {"frequency_cm-1": 591, "symmetry": "Ag", "relative_intensity": null, "raman_active": true, "kinetic_energy": "O 61%, Si 31%"}, {"frequency_cm-1": 607, "symmetry": "Au (∥ b)", "relative_intensity": 21, "raman_active": false, "kinetic_energy": "O 88%"}, {"frequency_cm-1": 636, "symmetry": "Bu (⊥ b)", "relative_intensity": 29, "raman_active": false, "kinetic_energy": "Si 49%, O 48%"}, {"frequency_cm-1": 689, "symmetry": "Ag", "relative_intensity": null, "raman_active": true, "kinetic_energy": "O 59%, Si 41%"}, {"frequency_cm-1": 795, "symmetry": "Bg", "relative_intensity": null, "raman_active": true, "kinetic_energy": "O 66%, Si 34%", "motion": "stretches Si–O"}, {"frequency_cm-1": 795, "symmetry": "Au (∥ b)", "relative_intensity": 1, "raman_active": false, "kinetic_energy": "O 72%, Si 27%", "motion": "stretches Si–O"}, {"frequency_cm-1": 796, "symmetry": "Bu (⊥ b)", "relative_intensity": 100, "raman_active": false, "kinetic_energy": "O 71%, Si 29%", "motion": "stretches Si–O"}, {"frequency_cm-1": 814, "symmetry": "Au (∥ b)", "relative_intensity": 0, "raman_active": false, "kinetic_energy": "Si 85%, O 15%", "motion": "stretches Si–O"}, {"frequency_cm-1": 820, "symmetry": "Bg", "relative_intensity": null, "raman_active": true, "kinetic_energy": "Si 73%, O 26%", "motion": "stretches Si–O"}, {"frequency_cm-1": 864, "symmetry": "Ag", "relative_intensity": null, "raman_active": true, "kinetic_energy": "O 66%, Si 34%", "motion": "stretches Si–O"}, {"frequency_cm-1": 884, "symmetry": "Bg", "relative_intensity": null, "raman_active": true, "kinetic_energy": "O 68%, Si 31%", "motion": "stretches Si–O"}, {"frequency_cm-1": 960, "symmetry": "Bu (⊥ b)", "relative_intensity": 31, "raman_active": false, "kinetic_energy": "O 66%, Si 33%", "motion": "stretches Si–O"}, {"frequency_cm-1": 1011, "symmetry": "Au (∥ b)", "relative_intensity": 96, "raman_active": false, "kinetic_energy": "O 76%, Si 24%", "motion": "stretches Si–O"}, {"frequency_cm-1": 1056, "symmetry": "Ag", "relative_intensity": null, "raman_active": true, "kinetic_energy": "O 75%, Si 25%", "motion": "stretches Si–O"}, {"frequency_cm-1": 1088, "symmetry": "Bu (⊥ b)", "relative_intensity": 74, "raman_active": false, "kinetic_energy": "O 74%, Si 26%", "motion": "stretches Si–O"}, {"frequency_cm-1": 1093, "symmetry": "Ag", "relative_intensity": null, "raman_active": true, "kinetic_energy": "O 75%, Si 25%", "motion": "stretches Si–O"}, {"frequency_cm-1": 1124, "symmetry": "Au (∥ b)", "relative_intensity": 28, "raman_active": false, "kinetic_energy": "O 89%", "motion": "stretches Si–O"}, {"frequency_cm-1": 1125, "symmetry": "Bg", "relative_intensity": null, "raman_active": true, "kinetic_energy": "O 90%", "motion": "stretches Si–O"}]}}, "ground_state": {"method": "r²SCAN+U", "program": "dft", "energy_above_hull_meV_per_atom": 85, "magnetic_order": "ferromagnetic", "kind_of_order_is_decided_in_this_method": false}, "notes_on_the_results": {"notes": ["The second strongest line, at 1011 cm⁻¹, is 96% as strong as the strongest, so a small error could make them change places. No line or strength counts as a value, since the structure is unstable.", "The Born charges, as means over directions and each element's atoms, are 4.72 for Mo, 3.77 for Si and −2.04 for O. A line's dipole needn't follow from the mean Born charges, since their principal values run from 2.97 to 4.70 for Si and from −4.37 to −0.93 for O.", "An imaginary frequency means that in r²SCAN+U the crystal would distort along that vibration. Moving the atoms along the vibration at 104i cm⁻¹ would lower the space group to P-1.", "The remaining notes are on the crystal's structure and ground state.", "Started from a learned potential's guess instead, DFT relaxes the crystal into another form, with space group C2/c and 11.98 Å³ per atom, which is 5 meV per atom lower.", "Another structure of this formula, one from the Materials Project in space group C2/c too but with its atoms arranged differently, lies 5 meV per atom below the crystal.", "A U works against bonds between atoms of Mo or W, and favours moments in their place: in our tests with r²SCAN, it removed the pairs of MoO₂'s measured structure, and took the real La₂Mo₂O₇ from 9 to 67 meV per atom above the hull. Here such atoms have moments and lie near enough to bond, so those moments, the structure and any gap may be false, and the crystal may seem more stable than it is."]}, "run_times": {"this_property": ["r²SCAN+U finite-difference Γ-point phonons with their ground state (18 atoms, 120 k-points, spin-polarised): 14 min on 16 vCPUs (AMD EPYC).", "r²SCAN+U single point with Berry-phase polarisation, 28 runs (18 atoms, 252 k-points, spin-polarised): 87 s to 3.5 min each on 16 vCPUs (AMD EPYC), summing to 76 min.", "HSE06 single point (18 atoms, 36 k-points, spin-polarised): 2.0 min on 16 vCPUs (AMD EPYC).", "HSE06 DFPT permittivity and Born charges with their ground state (18 atoms, 36 k-points, 4×4×4 k-mesh for the field's response in a reduced basis, 288-point k-mesh for the sum of the electric susceptibility, 12-point k-mesh for the exact exchange in that response, spin-polarised): 45 min on 32 vCPUs (AMD EPYC).", "Together these used 48 vCPU-hours."]}}